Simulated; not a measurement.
{"formula": "Cs3VCl6·4H2O", "space_group": "Immm", "property": "magnetic ordering temperature, exchange couplings and magnons", "method": {"name": "r²SCAN+U (U = 1 eV on V) fit to collinear orders' energies, with a classical Monte Carlo", "program": "The DFT code and UppASD 6.0.2", "known_error": "On oxides and fluorides with a U it was mostly too low, and came within a quarter of the measured ordering temperature for 7 of 9 in our first test but only 1 of 11 in a second, where it gave 0.1 to 2 times the measured one, and it was far too high for a ferromagnetic iodide."}, "notes": ["These values belong to the calculated collinear order, which may well not be the real one, and another order would have others.", "The couplings are from the energies of collinear orders, with the relaxed crystal held. 8 runs were made, in cells of up to 44 atoms. The k-meshes have 12 to 16 points.", "The model leaves out anisotropy, which can hold a collinear order against a small gain.", "The Curie–Weiss temperature is much rougher than an ordering temperature, and can have the wrong sign where couplings compete.", "A coupling's neighbours are the number of such pairs that an atom of its first site has, on average.", "With the same couplings, quantum spins S would have mean-field and Curie–Weiss temperatures (S + 1)/S times as large as these classical ones.", "With a U the couplings and magnons may still be too strong. Classical spins order too low, which can hide that in the temperature.", "The remaining notes are on the crystal's structure and ground state.", "In our tests on five chlorides and bromides, the gap in r²SCAN with a U was up to 1.5 eV too narrow.", "r²SCAN+U can choose the wrong magnetic order, or give one to a crystal that really has none."], "caution": "Some of these results are doubtful; see the notes after them.", "values": {"curie_temperature_K": null, "mean_field_temperature_K": null, "curie_weiss_temperature_K": -0.42, "model_keeps_the_order": false, "magnon_bandwidth_meV": null, "mean_spins_with_what_they_induce_μB": {"V": 2.0}, "chief_couplings": [{"pair": "V–V", "distance_Å": 8.39, "neighbours": 2, "J_meV": -0.05}]}, "structure": {"cell": {"a": 6.054, "b": 8.387, "c": 17.791}, "sites": [["Cs", "2a", 0, 0, 0], ["Cs", "4j", 0.5, 0, 0.1862], ["V", "2c", 0.5, 0.5, 0], ["O", "8m", 0.2305, 0, 0.4201], ["H", "16o", 0.1992, 0.4047, 0.1023], ["Cl", "4h", 0, 0.2842, 0.5], ["Cl", "8l", 0, 0.2434, 0.1572]], "relaxed_in": "r²SCAN+U (U = 1 eV on V)", "starting_structure": "a calculated one from the Materials Project"}, "ground_state": {"method": "r²SCAN+U", "program": "dft", "energy_above_hull_meV_per_atom": 0, "magnetic_order": "ferromagnetic", "kind_of_order_is_decided_in_this_method": false}, "notes_on_the_results": {"notes": ["They are fitted to E = −Σ J e·e over pairs of unit vectors, so a positive J favours parallel spins. There are 3 couplings, out to 10.3 Å, which take in those of longer bonds. Of the couplings, 2 are too small to tell from none, and taken as none. The fit misses the energies by 0.01 meV per spin, where those energies span 0.12 meV per spin. One of the orders lies 0.11 meV per spin below the calculated order.", "All of one atom's couplings add up to: V −0.11 meV.", "Cooled in UppASD, the model ends in a spiral or canted state, 0.11 meV per spin below this order. In that state the V–V pairs at 8.39 Å that are parallel in this order have a mean cosine of −1.00.", "In a classical Monte Carlo (UppASD) it is disordered even at a twenty-fifth of the 0.42 K of mean field, so no ordering temperature or magnons are given. Its couplings of over a twentieth of the strongest join the spins only into chains.", "The remaining notes are on the crystal's structure and ground state.", "The magnetic order is undecided, since the lowest states are too close to rank with confidence."]}, "run_times": {"this_property": ["r²SCAN+U single point, 8 runs (44 atoms, spin-polarised): from 14 s (15 k-points) to 29 s (16 k-points) on 16 vCPUs (Intel Xeon), summing to 2.7 min.", "UppASD, classical Heisenberg Monte Carlo temperature scan with the model's ground state (1 spin and 1 coupling per cell, supercells of some thousands of spins): 13 s on 16 vCPUs (AMD EPYC).", "Together these used 46 vCPU-minutes."]}}